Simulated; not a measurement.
{"formula": "C24H24Cl2N8O4Pt", "space_group": "P-1", "property": "electric field gradients and quadrupole couplings", "method": {"name": "r²SCAN+rVV10", "program": "dft", "known_error": "In our tests on 74 crystals, 83 quadrupole couplings of various elements lay typically 10% from the measured ones, and within 25% four times in five, though small ones can be far off."}, "notes": ["The gradients are for atoms at rest. Vzz is the tensor's principal value of largest size. A coupling is the size of eQVzz/h, for the isotope's tabulated quadrupole moment Q (Stone, IAEA, INDC(NDS)-0833, 2021). A site's number counts its element's sites in the structure's order.", "Spin–orbit coupling is left out, which can move the gradients at and beside Pt. In our tests it moved some heavy elements' by next to nothing, and Bi's in Bi₂Se₃ by over half.", "Our tests had no ²H, and no ¹⁴N in a molecule. Where water or a CH₃, NH₃ or NH₄ group turns, a measured coupling is an average, and can be far smaller.", "The remaining notes are on the crystal's structure and ground state.", "In a crystal of molecules, the gap in r²SCAN+rVV10 was typically 35 to 45% narrower than by G₀W₀ in our tests.", "With spin–orbit coupling a gap in r²SCAN+rVV10 is usually too narrow, so it needn't be nearer the real one than the gap without."], "caution": "Some of these results are doubtful; see the notes after them.", "values": {"sites": {"Pt": {"Vzz_1e21_V_per_m2": null}, "C1": {"Vzz_1e21_V_per_m2": 4.06, "asymmetry": 0.1}, "C2": {"Vzz_1e21_V_per_m2": 4.22, "asymmetry": 0.1}, "C3": {"Vzz_1e21_V_per_m2": 2.57, "asymmetry": 0.32}, "C4": {"Vzz_1e21_V_per_m2": -3.29, "asymmetry": 0.91}, "C5": {"Vzz_1e21_V_per_m2": -3.28, "asymmetry": 0.88}, "C6": {"Vzz_1e21_V_per_m2": 3.47, "asymmetry": 0.24}, "C7": {"Vzz_1e21_V_per_m2": -3.09, "asymmetry": 0.87}, "C8": {"Vzz_1e21_V_per_m2": 2.53, "asymmetry": 0.33}, "C9": {"Vzz_1e21_V_per_m2": -3.3, "asymmetry": 0.93}, "C10": {"Vzz_1e21_V_per_m2": 3.13, "asymmetry": 0.1}, "C11": {"Vzz_1e21_V_per_m2": 3.46, "asymmetry": 0.22}, "C12": {"Vzz_1e21_V_per_m2": 3.45, "asymmetry": 0.18}, "O1": {"Vzz_1e21_V_per_m2": -13.9, "asymmetry": 0.37, "isotope": "17O", "quadrupole_coupling_size_MHz": 8.61, "highest_NQR_line_MHz": 2.52}, "O2": {"Vzz_1e21_V_per_m2": -13.8, "asymmetry": 0.42, "isotope": "17O", "quadrupole_coupling_size_MHz": 8.52, "highest_NQR_line_MHz": 2.47}, "N1": {"Vzz_1e21_V_per_m2": -3.43, "asymmetry": 0.07, "isotope": "14N", "quadrupole_coupling_size_MHz": 1.69, "highest_NQR_line_MHz": 1.3}, "N2": {"Vzz_1e21_V_per_m2": -3.37, "asymmetry": 0.03, "isotope": "14N", "quadrupole_coupling_size_MHz": 1.67, "highest_NQR_line_MHz": 1.26}, "N3": {"Vzz_1e21_V_per_m2": -6.25, "asymmetry": 0.37, "isotope": "14N", "quadrupole_coupling_size_MHz": 3.09, "highest_NQR_line_MHz": 2.6}, "N4": {"Vzz_1e21_V_per_m2": -5.74, "asymmetry": 0.37, "isotope": "14N", "quadrupole_coupling_size_MHz": 2.84, "highest_NQR_line_MHz": 2.39}, "H1": {"Vzz_1e21_V_per_m2": 2.87, "asymmetry": 0.03, "isotope": "2H", "quadrupole_coupling_size_MHz": 0.198, "highest_NQR_line_MHz": 0.15}, "H2": {"Vzz_1e21_V_per_m2": 2.85, "asymmetry": 0.03, "isotope": "2H", "quadrupole_coupling_size_MHz": 0.197, "highest_NQR_line_MHz": 0.149}, "H3": {"Vzz_1e21_V_per_m2": 2.58, "asymmetry": 0.12, "isotope": "2H", "quadrupole_coupling_size_MHz": 0.178, "highest_NQR_line_MHz": 0.139}, "H4": {"Vzz_1e21_V_per_m2": 2.62, "asymmetry": 0.06, "isotope": "2H", "quadrupole_coupling_size_MHz": 0.181, "highest_NQR_line_MHz": 0.139}, "H5": {"Vzz_1e21_V_per_m2": 2.62, "asymmetry": 0.06, "isotope": "2H", "quadrupole_coupling_size_MHz": 0.181, "highest_NQR_line_MHz": 0.139}, "H6": {"Vzz_1e21_V_per_m2": 2.57, "asymmetry": 0.09, "isotope": "2H", "quadrupole_coupling_size_MHz": 0.177, "highest_NQR_line_MHz": 0.137}, "H7": {"Vzz_1e21_V_per_m2": 2.69, "asymmetry": 0.07, "isotope": "2H", "quadrupole_coupling_size_MHz": 0.186, "highest_NQR_line_MHz": 0.143}, "H8": {"Vzz_1e21_V_per_m2": 2.86, "asymmetry": 0.05, "isotope": "2H", "quadrupole_coupling_size_MHz": 0.198, "highest_NQR_line_MHz": 0.151}, "H9": {"Vzz_1e21_V_per_m2": 3.4, "asymmetry": 0.18, "isotope": "2H", "quadrupole_coupling_size_MHz": 0.235, "highest_NQR_line_MHz": 0.187}, "H10": {"Vzz_1e21_V_per_m2": 2.94, "asymmetry": 0.18, "isotope": "2H", "quadrupole_coupling_size_MHz": 0.203, "highest_NQR_line_MHz": 0.162}, "H11": {"Vzz_1e21_V_per_m2": 2.84, "asymmetry": 0.19, "isotope": "2H", "quadrupole_coupling_size_MHz": 0.196, "highest_NQR_line_MHz": 0.156}, "H12": {"Vzz_1e21_V_per_m2": 3.02, "asymmetry": 0.19, "isotope": "2H", "quadrupole_coupling_size_MHz": 0.209, "highest_NQR_line_MHz": 0.166}, "Cl": {"Vzz_1e21_V_per_m2": 2.03, "asymmetry": 0.29, "Vzz_axis": "towards a neighbouring H", "isotope": "35Cl", "quadrupole_coupling_size_MHz": 4.01, "highest_NQR_line_MHz": 2.03}}}, "structure": {"cell": {"a": 8.042, "b": 8.489, "c": 9.964, "alpha": 85.53, "beta": 88.82, "gamma": 71.65}, "sites": [["Pt", "1a", 0, 0, 0], ["C", "2i", 0.0234, 0.4777, 0.2075], ["C", "2i", 0.0905, 0.1901, 0.5485], ["C", "2i", 0.0721, 0.8201, 0.4092], ["C", "2i", 0.0887, 0.88, 0.2781], ["C", "2i", 0.1267, 0.6575, 0.9238], ["C", "2i", 0.1286, 0.5212, 0.8556], ["C", "2i", 0.1701, 0.2129, 0.1236], ["C", "2i", 0.1763, 0.3454, 0.1942], ["C", "2i", 0.2016, 0.0896, 0.7708], ["C", "2i", 0.2282, 0.1446, 0.6399], ["C", "2i", 0.2256, 0.7654, 0.5034], ["C", "2i", 0.3374, 0.3425, 0.2682], ["O", "2i", 0.2007, 0.7571, 0.6263], ["O", "2i", 0.3189, 0.4005, 0.3801], ["N", "2i", 0.0188, 0.2107, 0.0697], ["N", "2i", 0.0449, 0.0773, 0.81], ["N", "2i", 0.3849, 0.7301, 0.4478], ["N", "2i", 0.4917, 0.2735, 0.2111], ["H", "2i", 0.0267, 0.577, 0.2682], ["H", "2i", 0.1059, 0.237, 0.4464], ["H", "2i", 0.2115, 0.8903, 0.238], ["H", "2i", 0.2425, 0.6666, 0.9728], ["H", "2i", 0.2501, 0.4192, 0.8509], ["H", "2i", 0.2834, 0.1036, 0.1125], ["H", "2i", 0.3045, 0.0574, 0.8462], ["H", "2i", 0.3561, 0.1529, 0.6121], ["H", "2i", 0.4022, 0.719, 0.3474], ["H", "2i", 0.3975, 0.7296, 0.7384], ["H", "2i", 0.4917, 0.6761, 0.5094], ["H", "2i", 0.5004, 0.2456, 0.1126], ["Cl", "2i", 0.4601, 0.7892, 0.1031]], "relaxed_in": "r²SCAN+rVV10", "starting_structure": "a measured one from the Crystallography Open Database"}, "ground_state": {"method": "r²SCAN+rVV10", "program": "dft", "energy_above_hull_meV_per_atom": 191, "magnetic_order": "none"}, "notes_on_the_results": {"notes": ["In 10²¹ V/m², Vzz comes out as +15.8 (asymmetry 0.09) at Pt. That isn't given as a value, since it's what is left of large parts that cancel, on which our codes have disagreed.", "By Löwdin's projections, Cl's p orbital along the axis of Vzz holds 1.87 electrons, and the two across it 1.92 each on average. These counts move charge from anions to cations, so they compare only between sites with like neighbours, and to about 0.03 electron. In our tests an imbalance of under 0.2 electron followed the gradient poorly.", "Where the asymmetry is near 1, Vzz's sign and axis say little."]}, "run_times": {"this_property": ["r²SCAN+rVV10 single point with electric field gradients (63 atoms, 64 k-points): 34 s on 16 vCPUs (Intel Xeon).", "r²SCAN+rVV10 single point (63 atoms, 64 k-points): 39 s on 16 vCPUs (Intel Xeon).", "Together these used 19 vCPU-minutes."]}}